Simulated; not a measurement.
{"formula": "CePdBi", "space_group": "F-43m", "property": "lattice thermal conductivity", "of": {"temperature_K": 600}, "method": {"name": "the phonons' Boltzmann equation with three-phonon, four-phonon and isotope scattering but none by spins, and wave-like tunnelling between branches, on forces from r²SCAN+rVV10", "program": "The DFT code, phono3py 4.13 and FourPhonon 1.3, with our own scripts for the force constants", "known_error": "In our test of r²SCAN near 300 K on 44 crystals that are bonded in three dimensions, it lay typically 13% above single crystals' measured values and 50% above polycrystals', and one in ten was off by a factor of 2. None of those was a metal or a magnet, or held hydrogen."}, "notes": ["The crystal is taken as perfectly ordered, and any mixing of its elements on one kind of site, as in a solid solution, would usually lower the conductivity, and greatly if their masses differ widely.", "The conductivity is a mean over directions, for the perfect lattice as it is at 0 K, whether or not that survives to this temperature.", "The force constants were fitted to the forces in 78 randomly displaced supercells, with Born charges found by perturbation theory with PBEsol+U, on the crystal as relaxed in that, with a U of 4 eV on Ce.", "The strongest bonds set the cubic forces' share, which says little of a loosely held atom.", "The carriers' medians are weighted by the heat that each mode carries, and that of the free path needn't be the product of the other two. These medians follow whichever modes still carry the heat, so more scattering can raise them.", "Branches are counted from the lowest at each wavevector.", "The phonons' mesh has 4,913 wavevectors, and a listed mode's share of the heat is that of all its equivalent wavevectors together. The modes nearest Γ also stand for the longer waves that the mesh misses, so their shares, and those of the lowest frequencies, depend on the mesh. The four-phonon rates are sampled at random, so the lifetime and share of a mode that is scattered mostly that way can be far off.", "Tunnelling between branches is in the conductivity, and is left out of the shares of the heat and of the medians.", "The heat capacity and the diffusivity too are the vibrations' alone.", "Wavevectors q are in the reciprocal axes of the conventional cell.", "The vibrations are calculated without spin–orbit coupling, which can shift them with such heavy atoms.", "The remaining notes are on the crystal's structure and ground state.", "r²SCAN leaves the 4f electron of trivalent Ce at the Fermi level, which can make an insulator a metal. A partly filled 4f shell has several states in r²SCAN, and a calculation can end in one that is up to 0.1 eV per atom above the lowest.", "In our tests on intermetallic compounds and pnictides of trivalent Ce, HSE06 narrowed the gap in over a third, and widened it in most others. So the gap in r²SCAN+rVV10 can be too wide as well as too narrow.", "With spin–orbit coupling a gap in r²SCAN+rVV10 is usually too narrow, so it needn't be nearer the real one than the gap without.", "r²SCAN+rVV10 can choose the wrong magnetic order, or give one to a crystal that really has none."], "caution": "The crystal's structure or ground state is in some doubt; see the notes after the results.", "structure": {"cell": {"a": 6.827}, "sites": [["Ce", "4a", 0, 0, 0], ["Pd", "4c", 0.25, 0.25, 0.25], ["Bi", "4b", 0.5, 0.5, 0.5]], "relaxed_in": "r²SCAN+rVV10", "starting_structure": "a calculated one from the Materials Project"}, "values": {"conductivity_W_per_m_K": 1.8, "isotopically_pure_conductivity_W_per_m_K": 1.8, "conductivity_in_100_nm_grains_W_per_m_K": 1.5, "frequency_below_which_heat_is_carried_in_100_nm_grains_cm-1": {"50%": 55, "90%": 93}, "percent_of_heat_by_the_lowest_three_branches_in_100_nm_grains": 84, "lattice_thermal_diffusivity_mm2_per_s": 1.2, "isochoric_heat_capacity_MJ_per_m3_K": 1.55, "heat_carriers": {"median_free_path_nm": 11, "median_speed_km_per_s": 1.8, "median_lifetime_ps": 5.1, "percent_of_heat_capacity_that_carries_half_the_heat": 2.4}, "frequency_below_which_heat_is_carried_cm-1": {"50%": 48, "90%": 88}, "percent_of_heat_by_frequency_cm-1": {"0 to 20": 18, "20 to 30": 12, "30 to 40": 11, "40 to 50": 12, "50 to 60": 12, "60 to 70": 12, "70 to 80": 8, "80 to 90": 6, "90 to 100": 4, "over 100": 5}, "percent_of_heat_by_branch": {"1": 23, "2": 29, "3": 35, "4": 3, "5": 5, "6": 3, "7 to 9": 1}, "modes_that_carry_the_most_heat": [{"branch": 3, "at": "q = (1/17, 1/17, 1/17)", "equivalent_wavevectors": 8, "frequency_cm-1": 18, "speed_km_per_s": 3.6, "lifetime_ps": 42, "percent_of_heat": 4.6}, {"branch": 3, "at": "q = (2/17, 0, 0)", "equivalent_wavevectors": 6, "frequency_cm-1": 22, "speed_km_per_s": 3.7, "lifetime_ps": 43, "percent_of_heat": 3.6}, {"branch": 3, "at": "q = (3/17, 1/17, 1/17)", "equivalent_wavevectors": 24, "frequency_cm-1": 35, "speed_km_per_s": 3.5, "lifetime_ps": 13, "percent_of_heat": 3.1}, {"branch": 2, "at": "q = (1/17, 1/17, 1/17)", "equivalent_wavevectors": 8, "frequency_cm-1": 10, "speed_km_per_s": 2.0, "lifetime_ps": 75, "percent_of_heat": 2.7}, {"branch": 1, "at": "q = (1/17, 1/17, 1/17)", "equivalent_wavevectors": 8, "frequency_cm-1": 10, "speed_km_per_s": 2.0, "lifetime_ps": 75, "percent_of_heat": 2.7}, {"branch": 2, "at": "q = (2/17, 2/17, 0)", "equivalent_wavevectors": 12, "frequency_cm-1": 17, "speed_km_per_s": 2.1, "lifetime_ps": 54, "percent_of_heat": 2.4}, {"branch": 3, "at": "q = (2/17, 2/17, 0)", "equivalent_wavevectors": 12, "frequency_cm-1": 29, "speed_km_per_s": 3.5, "lifetime_ps": 15, "percent_of_heat": 1.9}, {"branch": 3, "at": "q = (5/17, 3/17, 1/17)", "equivalent_wavevectors": 48, "frequency_cm-1": 59, "speed_km_per_s": 3.0, "lifetime_ps": 5.4, "percent_of_heat": 1.6}], "heat_capacity_weighted_anharmonic_linewidth_percent_of_frequency": 2.5, "cubic_forces_at_classical_thermal_displacements_percent_of_harmonic": 25, "four_phonon_percent_of_heat_carrying_phonons_scattering": 18, "tunnelling_percent_of_conductivity": 3}, "ground_state": {"method": "r²SCAN+rVV10", "program": "dft", "energy_above_hull_meV_per_atom": 0, "magnetic_order": "antiferromagnetic", "kind_of_order_is_decided_in_this_method": false}, "notes_on_the_results": {"notes": ["The forces are those of the antiferromagnetic state that was calculated, at 0 K. Its spins then have less symmetry than the crystal, so the fit averages the force constants over their domains, and misses the harmonic forces by 0.8%. Heat that the spins carry is left out, and so is their scattering of phonons. That scattering would lower the lattice's part, above all where the spins are disordered. In our test at 300 K, MnF₂, MnO and MnTe, and NiO and Fe₂O₃ with a U, came out at 0.7 to 1.4 times their measured conductivities, but Cr₂O₃ at 3.4 times.", "The conductivity would be 32% higher without four-phonon scattering, and 1% higher in the relaxation-time approximation.", "Our own correction for the longest sound waves, which phono3py's mesh samples poorly, gives 8% of the conductivity.", "The grains' walls are taken to scatter every phonon. The conductivity in grains includes 0.06 W/(m K) of tunnelling, which was calculated again with the walls' scattering added to the modes' widths.", "Tunnelling isn't calculated again for the mean values without four-phonon scattering and with one isotope of each element, but is held at 0.06 W/(m K).", "By the fitted force constants, the lowest optical mode at Γ is 111 cm⁻¹, with 56% of its kinetic energy on Pd and 42% on Bi; and the lowest mode of the waves that double the cell, at L, is 63 cm⁻¹, moving the atoms mostly across the wavevector, with 47% of its kinetic energy on Pd, 33% on Bi and 20% on Ce. A mode can be low because its atoms are heavy, so these shares needn't show which atom is held most loosely.", "A separate calculation of its harmonic spectrum, by frozen waves, found no imaginary mode at its own wavevectors.", "The remaining notes are on the crystal's structure and ground state.", "The magnetic order is undecided, since the lowest states are too close to rank with confidence.", "The gap depends on the order: in r²SCAN+rVV10 and on the same k-points, another state, with a net moment of 1.0 μB per formula unit, has a gap that is 0.14 eV narrower."]}, "run_times": {"this_property": ["Drawing of randomly displaced supercells: 1 s on 4 vCPUs (AMD EPYC).", "r²SCAN+rVV10 single point, 82 runs (spin-polarised): from 21 s (18 atoms, 25 k-points) to 2.7 min (30 atoms, 56 k-points) on 16 vCPUs, summing to 80 min.", "PBEsol+U single point, 9 runs (6 atoms, spin-polarised): from 7 s (32 k-points, light settings) to 68 s (64 k-points) on 4 vCPUs (AMD EPYC), summing to 4.8 min.", "PBEsol+U search for the lowest filling of the orbitals, 2 runs (6 atoms, 25 k-points, spin-polarised, light settings): 6 to 10 s each on 4 vCPUs (AMD EPYC).", "PBEsol+U relaxation (6 atoms, 108 k-points, spin-polarised, 4 steps): 33 s on 4 vCPUs (AMD EPYC).", "PBEsol+U single point with band energies, 2 runs (6 atoms, 256 k-points, spin-polarised): 31 s (bands at 8 k-points) and 54 s (bands at 98 k-points) on 4 vCPUs (AMD EPYC).", "PBEsol+U DFPT permittivity and Born charges with their ground state (6 atoms, 256 k-points, 864-point non-uniform k-mesh for the field's response in a reduced basis, spin-polarised): 3.5 min on 16 vCPUs (AMD EPYC).", "phono3py and FourPhonon, phonon Boltzmann transport with three-phonon scattering and randomly sampled four-phonon processes, after a fit of force constants to given forces (3 atoms, 4,913 three-phonon q-points): 3.2 min on 16 vCPUs (AMD EPYC).", "Together these used 24 vCPU-hours."]}}